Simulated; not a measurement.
{"formula": "La2Cu3Ga5", "space_group": "P-4m2", "property": "optical response and colour of a metal", "method": {"name": "r²SCAN", "program": "dft", "known_error": "In our tests on 21 metals, its reflectance near 633 nm missed the measured one by 4 percentage points in the median, but by 19 to 28 in copper, TiN and AuAl₂, and in an earlier test by 38 in VN."}, "notes": ["The spectrum is that of independent particles, without local fields or spin–orbit coupling. The free electrons' damping isn't calculated, but taken as 0.1 eV. The transitions between bands are smeared by 0.1 eV, and their lifetimes, which would smooth peaks and dips, are left out.", "A reflectance is a flat surface's at normal incidence, and the colour is that of its mirror reflection in daylight. They and ε are means over polarisations. The film is free-standing and has that mean ε, and the sunlight is AM1.5G. The sphere is far smaller than the wavelength, and a value for a range is a mean over photon energy.", "r²SCAN puts the filled d bands of Cu too high, so any transitions from them begin too low, in a true metal by some tenths of an eV. r²SCAN misplaces the f levels of La, so the transitions from or to them are unreliable.", "The lowest plasmon is taken as the first energy at which ε₁ rises through zero with an ε₂ under 2, or under 5 if that zero is sharp. The strongest peak of energy loss can lie far higher. Over 8 eV ε₁ often grazes zero, so the plasmon can be many eV wide, and another zero could have counted. Its energy hasn't been tested against measurement."], "structure": {"cell": {"a": 4.336, "c": 10.038}, "sites": [["La", "2g", 0, 0.5, 0.2365], ["Cu", "1a", 0, 0, 0], ["Cu", "2g", 0, 0.5, 0.8882], ["Ga", "1b", 0.5, 0.5, 0], ["Ga", "1c", 0.5, 0.5, 0.5], ["Ga", "1d", 0, 0, 0.5], ["Ga", "2g", 0, 0.5, 0.6497]], "relaxed_in": "r²SCAN", "starting_structure": "a calculated one from the Alexandria database"}, "values": {"unscreened_plasma_energy_of_free_electrons_eV": 3.95, "least_unscreened_plasma_energy_over_polarisations_eV": 3.21, "polarisation_of_plasmon_and_onset": "across c", "lowest_plasmon_eV": 13.11, "interband_onset_eV": null, "reflectance_percent": {"450 nm": 59, "550 nm": 63, "633 nm": 64, "650 nm": 63}, "permittivity_at_633_nm": {"ε1": -5.5, "ε2": 32}, "interband_ε2": {"0.5 eV": 83, "0.75 eV": 44, "1 eV": 35, "1.25 eV": 33, "1.5 eV": 27, "2 eV": 30, "3 eV": 14, "5 eV": 7.1}, "plasmonic_quality_−ε1/ε2_at_633_nm": 0.17, "colour_CIELAB": {"L*": 83, "a*": -1, "b*": 4, "C*": 4}, "sunlight_absorbed_by_an_opaque_piece_percent": 37, "daylight_through_a_10_nm_film_percent": 17, "width_of_hyperbolic_range_eV": 0.0, "absorption_of_a_small_sphere_in_water_um2_per_um3": {"400 to 700 nm": 14, "700 to 1350 nm": 4.6}, "mean_interband_ε2_from_800_to_2500_nm": 40}, "ground_state": {"method": "r²SCAN", "program": "dft", "energy_above_hull_meV_per_atom": 74, "magnetic_order": "none"}, "notes_on_the_results": {"notes": ["The free electrons' plasma energy is 3.95 eV (4.3 across c and 3.2 along c). The plasmon is given for light polarised across c, where the crystal conducts best. That polarisation's ε₁ first rises through zero at 1.49 eV, but with an ε₂ of 30 that is too damped to count as a plasmon. The lowest zero that is sharp, or has little loss, is the plasmon at 13.11 eV.", "For light polarised across c, the ε₂ of the transitions between bands is already over 1 at 0.3 eV, the lowest energy that is looked at, so no onset is given. A clear window, in which it stays under 1 just above the plasmon, is looked for only where the plasmon lies under 5 eV.", "At 633 nm, by axis, ε is −8.3 + 35i across c and 0.11 + 27i along c. Depending on the polarisation, it reflects 66% across c and 58% along c, a contrast of 8 points.", "The absorption of a small sphere of it in water has no strong, clear peak between 0.5 and 5 eV, but rises to 75 μm² per μm³ by 5 eV. The sphere's plasmon needs ε₁ near −3.5 and a small ε₂.", "From 0.89 eV to 1.02 eV, ε₁ is negative for one polarisation and positive for another, and that is the widest of several such stretches. But to count as hyperbolic it has to be larger in size than ε₂ in both, and no such range is 0.05 eV wide. Within that stretch it comes nearest at 0.96 eV, where ε is −12 + 35i across c and 1.0 + 40i along c.", "The remaining notes are on the crystal's structure and ground state.", "Another structure of this formula, one from Alexandria in space group Ibam, lies 74 meV per atom below the crystal."]}, "run_times": {"this_property": ["r²SCAN single point with independent-particle optics (10 atoms, 294 k-points, 147-point k-mesh for the optics, 153 bands, k·p interpolation between the k-points): 1.9 min on 4 vCPUs (Intel Xeon)."]}}